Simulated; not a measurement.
{"formula": "CoMnN2", "space_group": "R3m", "property": "magnetic ground state among collinear orders", "method": {"name": "r²SCAN", "program": "dft", "known_error": "On metals of V to Ni other than oxides and halides in our tests, it told rightly whether a magnet has a net moment or is an antiferromagnet in 82 of 96, made strong magnets' net moments 14% too large on average, and gave moments to 13 of 22 that have no magnetic order. Its competing phases and elements may have used any of our builds. Put on one zero, their energies agreed within 0.13 meV per atom in nine of ten, but about one magnetic run in fifty ended in another state."}, "notes": ["The moments are spins alone, and a site's is that within a sphere whose radius is about 0.4 of its atom's shortest bond.", "A label such as N1 counts that element's sites, in the structure's order.", "The polarisation is averaged over about 0.1 eV, and is negative since it favours the spin of the negative moments.", "Moments that are too large can reverse the polarisation's sign, as they do in iron.", "r²SCAN can give a metal moments that are too large, or that the real one lacks, and can choose the wrong order.", "r²SCAN puts the magnetic metals Cr, Fe and Co too low in energy beside many of their compounds, so this crystal's energy above the hull may be too high."], "caution": "Some of these results are doubtful; see the notes after them.", "structure": {"cell": {"a": 3.12, "c": 14.593}, "sites": [["Co", "3a", 0, 0, 0], ["Mn", "3a", 0, 0, 0.4936], ["N", "3a", 0, 0, 0.3738], ["N", "3a", 0, 0, 0.8704]], "relaxed_in": "r²SCAN", "starting_structure": "a calculated one from the Materials Project"}, "values": {"magnetic_order": "ferrimagnetic", "kind_of_order_is_decided_in_this_method": true, "net_moment_μB_per_formula_unit": 0.0, "site_moments_μB": {"Co": 1.97, "Mn": -2.06, "N1": 0.15, "N2": 0.19}, "spin_polarisation_at_fermi_level_percent": -65, "list_of_orders": [{"order": "the ground state's order (spins opposed in all of the Co–Mn pairs at 2.95 Å and all at 3.10 Å)", "energy_meV_per_magnetic_atom": 0}, {"order": "spins opposed in 3/4 of the Co–Mn pairs at 2.95 Å and 3/4 at 3.10 Å", "energy_meV_per_magnetic_atom": 41}, {"order": "spins opposed in 2/3 of the Co–Mn pairs at 2.95 Å and 2/3 at 3.10 Å", "energy_meV_per_magnetic_atom": 49}, {"order": "spins opposed in all of the Co–Mn pairs at 2.95 Å and none at 3.10 Å", "energy_meV_per_magnetic_atom": 81}]}, "ground_state": {"method": "r²SCAN", "program": "dft", "energy_above_hull_meV_per_atom": 103}, "notes_on_the_results": {"notes": ["By their coarse meshes of k-points, the list's energies can be several meV off.", "Another structure of this formula, one from our own calculations in space group I-42d, lies 51 meV per atom below the crystal.", "Spins are opposed in all of the Co–Mn pairs at 2.95 Å and in all at 3.10 Å.", "This is the lowest state found from 16 collinear starts. The list's distances and energies, per Co or Mn atom, are from rougher runs with fewer k-points, on the structure relaxed from parallel spins. Some spins of a parallel start turned over by themselves, so there is no relaxed parallel state to compare with. The list leaves out further states, from +93 up.", "The spin of the positive moments has a gap of 0.05 eV, with the Fermi level within 0.05 eV of its upper edge."]}}